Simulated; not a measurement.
{"formula": "Pd3B", "space_group": "P6_322", "property": "surface energy and work function", "of": {"face": "(1 0 -1 0)", "termination": "half a plane of Pd, with Pd2B at 1.42 Å beneath it as cut"}, "method": {"name": "r²SCAN on a slab", "program": "dft", "known_error": "In our r²SCAN tests, work functions were 0.2 eV too low on average and up to 0.7 (37 faces of 16 crystals), and five elements' mean surface energies within 21% of measurement; compounds' are untested."}, "notes": ["The surface stress is rough: in our test on one face of a metal, it went from 0.8 to 1.9 N/m with the mesh and the thickness.", "The cut leaves half of one plane on each side, and a face that ends in a whole plane can have very different values.", "The cut breaks 49.4 Pd–Pd (2.81 to 2.96 Å) and 8.2 Pd–B (2.09 Å) bonds per nm², for the two new faces together.", "The slab is bare and stoichiometric. A learned potential (PET-OMat) chose its cut and starting positions, from which r²SCAN relaxed it. A reconstruction may have been missed, and no other thickness was tried."], "structure": {"cell": {"a": 5.043, "c": 4.821}, "sites": [["Pd", "6g", 0.3221, 0, 0], ["B", "2c", "1/3", "2/3", 0.25]], "relaxed_in": "r²SCAN", "starting_structure": "a calculated one from the Alexandria database", "slab": {"atoms": 48, "thickness_A": 13.1, "surface_cell": {"a": 4.82, "b": 10.09, "gamma": 90.0}}}, "values": {"surface_energy_J_per_m2": 1.7, "work_function_eV": 4.67, "tensile_surface_stress_averaged_over_directions_N_per_m": 1.3, "outer_atoms_move_out_from_slab_middle_A": {"Pd": -0.18}}, "ground_state": {"method": "r²SCAN", "program": "dft", "energy_above_hull_meV_per_atom": 14, "magnetic_order": "none"}, "notes_on_the_results": {"notes": ["Another cut of this face gives 1.7 J/m², as the mean of its two sides.", "The remaining notes are on the crystal's structure and ground state.", "The crystal lies 14 meV per atom above another structure of this formula, a measured one (COD 1511295) in space group Pnma."]}, "run_times": {"this_property": ["The learned potential PET-OMat, first guess at the structure, which DFT may not use (8 atoms): 12 s on 4 vCPUs (AMD EPYC).", "The learned potential PET-OMat, screening and relaxations of candidate slabs, 4 runs (at most 112 atoms): from 39 s (1 face) to 4.5 min (12 faces) on 16 vCPUs, summing to 7.0 min.", "r²SCAN relaxation in a fixed cell, 6 runs (cell with vacuum): from 37 s (24 atoms, 64 k-points, 4 steps) to 99 s (64 atoms, 24 k-points, 5 steps) on 16 vCPUs, summing to 7.2 min.", "r²SCAN single point, 9 runs: from 19 s (24 atoms, 121 k-points, cell with vacuum) to 2.7 min (64 atoms, 55 k-points, cell with vacuum) on 16 vCPUs, summing to 12 min.", "r²SCAN single point, 3 runs (8 atoms): from 21 s (1,694 k-points) to 2.3 min (1,848 k-points) on 4 vCPUs (Intel Xeon), summing to 4.1 min.", "Together these used 7.3 vCPU-hours.", "These runs were for 6 cuts of its faces together."]}}